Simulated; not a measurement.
{"series": "Co(cyclo[C(CHCH3)CHCHCHCH])(EtCp)* → Co(EtCp)* + cyclo[C(CHCH3)CHCHCHCH]* (EtCp is ethylcyclopentadienyl, C7H9) on CoSi₂(111)", "what_changes": "the layer that covers the face", "about": "These values are gathered from the members' own records, and the series may have further members that aren't given here. A pair of members is compared in the methods that have both. The methods disagree on it if two put it in opposite orders, each by more than any stated margin, and it's otherwise too close to tell if one is within that margin. Signs are counted likewise. A percentage is null where the mean size is within the margin. Agreement between methods doesn't show that they're right.", "quantities": [{"quantity": "the top above the reactants, in eV", "methods_and_checks": ["Plane-wave PAW DFT. rev-vdW-DF2 made the structures and vibrations, from starts that learned potentials proposed, and r²SCAN+rVV10, optB88-vdW and RPBE are single points on those structures. optB88-vdW is close kin to rev-vdW-DF2, so their agreement shows little. RPBE has no dispersion, so it binds large fragments too weakly, to the slab and to each other. A star marks what is adsorbed. Energies are electronic, with no zero-point energy unless they say so. PET-MAD ran with D3 dispersion. A covered cell keeps its whole layer, and no barrier to getting through that is counted. Against 15 barriers of small molecules on Ru, Rh, Ir and NiAl, derived from measurements (three are those of functionals that match molecular beams, one of them RPBE), the mean absolute error was 0.41 eV (46% of the mean size) in rev-vdW-DF2, 0.50 (55%) in r²SCAN+rVV10, 0.35 (39%) in optB88-vdW and 0.16 (18%) in RPBE. On average rev-vdW-DF2 put the 7 from the gas 0.56 eV (77%) too low, the 5 splittings on the surface 0.29 eV (31%) too low and the 3 recombinations 0.28 eV (22%) too high. In rev-vdW-DF2, 29 differences between them of over 0.2 eV (0.87 on average) were 58% off, and 86% had the right sign. So rev-vdW-DF2 missed our pass mark (0.2 eV and 25%, with differences under 50% off and 85% right in sign). RPBE met it. Trends between faces are barely tested. No measured case had a halogen, a precursor or a large ligand, or was on Mo or a silicide. That check is of clean faces. Among spectators only two values were checked, water's binding among O on Ru and CO's barrier to burning among O on Rh (with 0.44 of a layer, against the measured 0.5), and the mean absolute error was 0.18 eV (20% of the mean size) in rev-vdW-DF2, 0.33 (37%) in r²SCAN+rVV10, 0.18 (21%) in optB88-vdW and 0.27 (30%) in RPBE. These are too few for a pass."], "members": [{"member": "none", "note": "The saddle's mode hardly changes the reacting Co–C distance, so it's mainly another motion, such as a turn, a slide or an approach to the slab.", "rev-vdW-DF2": 1.91, "r²SCAN+rVV10": 1.85, "optB88-vdW": 1.81, "RPBE": 2.02}, {"member": "Si*, 24 in the cell, or 16.1 a nm²", "note": "The reactants are still whole on both sides of this saddle, so it only changes how they're bound.", "rev-vdW-DF2": 1.76, "r²SCAN+rVV10": 1.57, "optB88-vdW": 1.64, "RPBE": 1.78}], "agreement": {"margin": 0.05, "all methods but RPBE": {"on_each_member's_sign": {"agree": 2, "disagree": 0}, "on_each_pair's_order": {"agree": 1, "disagree": 0}}, "all methods": {"on_each_member's_sign": {"agree": 2, "disagree": 0}, "on_each_pair's_order": {"agree": 1, "disagree": 0}}, "r²SCAN+rVV10 against rev-vdW-DF2": {"on_each_member's_sign": {"agree": 2, "disagree": 0}, "on_each_pair's_order": {"agree": 1, "disagree": 0}, "mean_difference": -0.125, "mean_absolute_difference_as_percent_of_the_mean_size": 6.8, "mean_absolute_difference_in_changes_between_members_as_percent_of_their_mean_size": 86.7}, "optB88-vdW against rev-vdW-DF2": {"on_each_member's_sign": {"agree": 2, "disagree": 0}, "on_each_pair's_order": {"agree": 1, "disagree": 0}, "mean_difference": -0.11, "mean_absolute_difference_as_percent_of_the_mean_size": 6.0, "mean_absolute_difference_in_changes_between_members_as_percent_of_their_mean_size": 13.3}, "RPBE against rev-vdW-DF2": {"on_each_member's_sign": {"agree": 2, "disagree": 0}, "on_each_pair's_order": {"agree": 1, "disagree": 0}, "mean_difference": 0.065, "mean_absolute_difference_as_percent_of_the_mean_size": 3.5, "mean_absolute_difference_in_changes_between_members_as_percent_of_their_mean_size": 60.0}}}]}